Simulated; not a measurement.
{"formula": "C16H20MnN2O18", "space_group": "P-1", "property": "electric field gradients and quadrupole couplings", "method": {"name": "r²SCAN+U+rVV10 (U = 1.7 eV on Mn)", "program": "dft", "known_error": "In our tests on 74 crystals, none a known magnet or with a U, 83 quadrupole couplings lay typically 10% from the measured ones, but small ones can be far off, and in four salts with nearly degenerate d orbitals Fe's Mössbauer splittings were mostly 1.6 to 3 times too large."}, "notes": ["The gradients are for atoms at rest. Vzz is the tensor's principal value of largest size. A coupling is the size of eQVzz/h, for the isotope's tabulated quadrupole moment Q (Stone, IAEA, INDC(NDS)-0833, 2021). A site's number counts its element's sites in the structure's order.", "The gradients are those of the magnetic state, whose order, uneven filling of the orbitals or slight distortion can give a site a gradient or an asymmetry that the structure's symmetry forbids. Where it makes a site's atoms differ, the largest is given. An NQR line leaves out the hyperfine field of that order, which would split it.", "Our tests had no ²H, and no ¹⁴N in a molecule. Where water or a CH₃, NH₃ or NH₄ group turns, a measured coupling is an average, and can be far smaller.", "The remaining notes are on the crystal's structure and ground state.", "In our tests on oxides of divalent Mn or Ni, the gap in r²SCAN with a U was mostly too narrow, by up to 1.8 eV.", "r²SCAN+U+rVV10 can choose the wrong magnetic order, or give one to a crystal that really has none."], "caution": "Some of these results are doubtful; see the notes after them.", "structure": {"cell": {"a": 7.39, "b": 7.689, "c": 10.841, "alpha": 70.93, "beta": 82.58, "gamma": 63.71}, "sites": [["N", "2i", 0.3299, 0.199, 0.2581], ["H", "2i", 0.105, 0.6192, 0.0456], ["H", "2i", 0.0865, 0.263, 0.6584], ["H", "2i", 0.1337, 0.6379, 0.181], ["H", "2i", 0.3123, 0.7147, 0.608], ["H", "2i", 0.3192, 0.1719, 0.8786], ["H", "2i", 0.299, 0.3955, 0.8533], ["H", "2i", 0.3605, 0.2029, 0.4959], ["H", "2i", 0.3855, 0.84, 0.905], ["H", "2i", 0.4242, 0.8426, 0.0427], ["H", "2i", 0.5174, 0.7309, 0.2938], ["Mn", "1a", 0, 0, 0], ["C", "2i", 0.015, 0.7603, 0.678], ["C", "2i", 0.0599, 0.2549, 0.5649], ["C", "2i", 0.0608, 0.7734, 0.8051], ["C", "2i", 0.1295, 0.7211, 0.4654], ["C", "2i", 0.1657, 0.7313, 0.5853], ["C", "2i", 0.1725, 0.2165, 0.3551], ["C", "2i", 0.213, 0.2205, 0.4755], ["C", "2i", 0.2937, 0.6782, 0.3694], ["O", "2i", 0.0228, 0.0533, 0.1786], ["O", "2i", 0.0361, 0.6915, 0.1098], ["O", "2i", 0.1853, 0.6142, 0.882], ["O", "2i", 0.2798, 0.2531, 0.1431], ["O", "2i", 0.3041, 0.5861, 0.2935], ["O", "2i", 0.3232, 0.9085, 0.9705], ["O", "2i", 0.389, 0.259, 0.8424], ["O", "2i", 0.4297, 0.7426, 0.3747], ["O", "2i", 0.4947, 0.8651, 0.706]], "relaxed_in": "r²SCAN+U+rVV10 (U = 1.7 eV on Mn)", "starting_structure": "a measured one from the Crystallography Open Database"}, "values": {"sites": {"N": {"Vzz_1e21_V_per_m2": -2.44, "asymmetry": 0.17, "isotope": "14N", "quadrupole_coupling_size_MHz": 1.2, "highest_NQR_line_MHz": 0.956}, "H1": {"Vzz_1e21_V_per_m2": 3.43, "asymmetry": 0.12, "isotope": "2H", "quadrupole_coupling_size_MHz": 0.237, "highest_NQR_line_MHz": 0.185}, "H2": {"Vzz_1e21_V_per_m2": 2.85, "asymmetry": 0.06, "isotope": "2H", "quadrupole_coupling_size_MHz": 0.197, "highest_NQR_line_MHz": 0.151}, "H3": {"Vzz_1e21_V_per_m2": 3.42, "asymmetry": 0.12, "isotope": "2H", "quadrupole_coupling_size_MHz": 0.236, "highest_NQR_line_MHz": 0.184}, "H4": {"Vzz_1e21_V_per_m2": 2.78, "asymmetry": 0.07, "isotope": "2H", "quadrupole_coupling_size_MHz": 0.192, "highest_NQR_line_MHz": 0.147}, "H5": {"Vzz_1e21_V_per_m2": 3.69, "asymmetry": 0.08, "isotope": "2H", "quadrupole_coupling_size_MHz": 0.255, "highest_NQR_line_MHz": 0.196}, "H6": {"Vzz_1e21_V_per_m2": 2.69, "asymmetry": 0.1, "isotope": "2H", "quadrupole_coupling_size_MHz": 0.186, "highest_NQR_line_MHz": 0.144}, "H7": {"Vzz_1e21_V_per_m2": 2.82, "asymmetry": 0.05, "isotope": "2H", "quadrupole_coupling_size_MHz": 0.195, "highest_NQR_line_MHz": 0.149}, "H8": {"Vzz_1e21_V_per_m2": 4.03, "asymmetry": 0.1, "isotope": "2H", "quadrupole_coupling_size_MHz": 0.279, "highest_NQR_line_MHz": 0.216}, "H9": {"Vzz_1e21_V_per_m2": 2.98, "asymmetry": 0.14, "isotope": "2H", "quadrupole_coupling_size_MHz": 0.206, "highest_NQR_line_MHz": 0.161}, "H10": {"Vzz_1e21_V_per_m2": 1.99, "asymmetry": 0.17, "isotope": "2H", "quadrupole_coupling_size_MHz": 0.138, "highest_NQR_line_MHz": 0.109}, "Mn": {"Vzz_1e21_V_per_m2": 1.2, "asymmetry": 0.71, "Vzz_axis": "at 72° to its shortest bond (to O)", "isotope": "55Mn", "quadrupole_coupling_size_MHz": 9.6, "highest_NQR_line_MHz": 2.67}, "C1": {"Vzz_1e21_V_per_m2": 2.88, "asymmetry": 0.27}, "C2": {"Vzz_1e21_V_per_m2": 3.11, "asymmetry": 0.12}, "C3": {"Vzz_1e21_V_per_m2": 3.6, "asymmetry": 0.12}, "C4": {"Vzz_1e21_V_per_m2": 2.69, "asymmetry": 0.48}, "C5": {"Vzz_1e21_V_per_m2": 2.96, "asymmetry": 0.2}, "C6": {"Vzz_1e21_V_per_m2": -2.89, "asymmetry": 0.79}, "C7": {"Vzz_1e21_V_per_m2": 3.39, "asymmetry": 0.31}, "C8": {"Vzz_1e21_V_per_m2": 3.73, "asymmetry": 0.72}, "O1": {"Vzz_1e21_V_per_m2": -11.3, "asymmetry": 0.79, "isotope": "17O", "quadrupole_coupling_size_MHz": 6.98, "highest_NQR_line_MHz": 1.91}, "O2": {"Vzz_1e21_V_per_m2": -12.1, "asymmetry": 0.88, "isotope": "17O", "quadrupole_coupling_size_MHz": 7.49, "highest_NQR_line_MHz": 2.02}, "O3": {"Vzz_1e21_V_per_m2": -11.7, "asymmetry": 0.62, "isotope": "17O", "quadrupole_coupling_size_MHz": 7.23, "highest_NQR_line_MHz": 2.04}, "O4": {"Vzz_1e21_V_per_m2": -21.9, "asymmetry": 0.67, "isotope": "17O", "quadrupole_coupling_size_MHz": 13.5, "highest_NQR_line_MHz": 3.78}, "O5": {"Vzz_1e21_V_per_m2": -14.6, "asymmetry": 0.2, "isotope": "17O", "quadrupole_coupling_size_MHz": 9.05, "highest_NQR_line_MHz": 2.69}, "O6": {"Vzz_1e21_V_per_m2": -13.3, "asymmetry": 0.8, "isotope": "17O", "quadrupole_coupling_size_MHz": 8.21, "highest_NQR_line_MHz": 2.24}, "O7": {"Vzz_1e21_V_per_m2": -11.0, "asymmetry": 0.93, "isotope": "17O", "quadrupole_coupling_size_MHz": 6.82, "highest_NQR_line_MHz": 1.82}, "O8": {"Vzz_1e21_V_per_m2": 12.1, "asymmetry": 0.28, "isotope": "17O", "quadrupole_coupling_size_MHz": 7.46, "highest_NQR_line_MHz": 2.2}, "O9": {"Vzz_1e21_V_per_m2": -21.3, "asymmetry": 0.74, "isotope": "17O", "quadrupole_coupling_size_MHz": 13.2, "highest_NQR_line_MHz": 3.65}}}, "ground_state": {"method": "r²SCAN+U+rVV10", "program": "dft", "energy_above_hull_meV_per_atom": 239, "magnetic_order": "ferromagnetic", "kind_of_order_is_decided_in_this_method": false}, "notes_on_the_results": {"notes": ["By Löwdin's projections, Mn's d orbitals hold 5.19 electrons, and dxy + dx²−y² − (dxz + dyz)/2 − dz² is 0.00, with z along the axis of Vzz. These counts move charge from anions to cations, so they compare only between sites with like neighbours, and to about 0.03 electron. A positive imbalance makes Vzz more positive, but uneven p orbitals, which aren't counted, often outweigh it.", "Where the asymmetry is near 1, Vzz's sign and axis say little.", "The remaining notes are on the crystal's structure and ground state.", "Its volume ends 6% smaller than in the measured structure from which it began. The calculation leaves out thermal and zero-point expansion.", "The magnetic order is undecided, since the lowest states are too close to rank with confidence. The spins lie 7.4 Å or more apart and hardly couple, so they would be paramagnetic at all but the lowest temperatures."]}, "run_times": {"this_property": ["r²SCAN+U+rVV10 single point with electric field gradients (57 atoms, 96 k-points, spin-polarised): 1.9 min on 16 vCPUs (AMD EPYC).", "r²SCAN+U+rVV10 single point (57 atoms, 96 k-points, spin-polarised): 2.3 min on 16 vCPUs (AMD EPYC).", "Together these used 67 vCPU-minutes."]}}